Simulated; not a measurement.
{"material": "amorphous SiO₂/largely crystalline HfO₂ with an oxide layer of 75% Ge and 25% Dy", "family": "dipole layers between amorphous silica and largely crystalline hafnia", "design": {"dopant": "Dy", "codopant": "Ge", "share": 75}, "added_cations_1e14_per_cm2": {"Dy": 1.81, "Ge": 5.44}, "method": "Learned potentials made this structure. NEP89 quenched the two films, and PET-MAD relaxed them, and then, with every mass set to 25 u, melted the middle of the stack at 5000 K, held it at 3200 K for 4.5 ps, cooled it to 1400 K in 9 ps and then to 100 K, and relaxed it. r²SCAN in our DFT code at 500 eV (PAW, Γ point, dipole correction) then relaxed it for up to 12 steps, towards 0.12 eV/Å. Atoms tagged 0 stayed where the potentials put them, and those tagged 2 moved as one body. The undoped stacks' and crystalline oxides' values were calculated beforehand in our DFT code, with the same PAW files. A threshold shift is the vacuum step of a blank, which is the same stack with a layer of HfO₂, less this stack's. The learned potential is poor for open 4f shells, so it melted Y in place of Dy, and only the DFT relaxation tells the two apart. There Dy is trivalent, with its 4f electrons held in the core, so their levels are left out of the gap.", "check_against_measurements": "This method missed its check: for six elements, differences between mean shifts were 0.32 V off, where 0.25 was allowed and predicting no change gives 0.44. That supports a large change's direction, and not its size. The other quantities are unchecked. Measured with Dy alone, in other stacks: about −0.25 V from a 1 nm cap, of which an unknown share reached the interface (Van Elshocht et al., Journal of Vacuum Science and Technology B 27, 209, 2009). No measured shift was compared for Ge.", "limits": "There is no silicon channel, gate metal or fixed charge, and the layer was put at the interface by hand. The potentials have no explicit long-range electrostatics. PET-MAD's energies favour large dipoles more than r²SCAN's do, so it probably exaggerates differences between layers. The slab's free faces can set its gap. The melt's height is fixed by an assumed volume for each oxide, which the added thickness mostly repeats.", "note": "This is one small glass. Its step scatters from glass to glass by 0.6 to 1.2 V, depending on the layer, so only the mean of many is a prediction. A state's shares are as our DFT code divides it among the atoms, and another division would give other shares.", "caution": "Some of these results are doubtful; see the notes after them.", "zero_of_the_shifts": "The blank only adds HfO₂ to HfO₂, which should shift nothing, yet its vacuum step lies 0.26 ± 0.05 V from that of the stack with no layer, for an unknown cause. So the zero of these shifts is unsure by about that much, and those from the blank were mostly more negative than the measured ones. This layer's mean shift is negative from the blank and positive from the stack with no layer, so the calculation doesn't show which way it moves a threshold.", "threshold_shift_of_all_cells_V": {"mean": -0.14, "standard_error": 0.072, "cells": 127, "mean_from_the_stack_with_no_layer": 0.128}, "r2SCAN": {"vacuum_step_hafnia_less_silica_eV": -2.123, "slab_gap_eV": 3.361, "highest_filled_state_shares": {"O": 0.96, "Si": 0.01, "Hf": 0.02, "Ge": 0.01, "Dy": 0.0}, "lowest_empty_state_shares": {"O": 0.58, "Si": 0.01, "Hf": 0.1, "Ge": 0.3, "Dy": 0.01}, "threshold_shift_V": 0.421, "largest_force_left_eV_per_angstrom": 0.092, "dopants": {"Dy": {"effective_coordination_number": 6.15, "oxygen_bond_angstrom": 2.317, "share_of_its_oxygens_on_Si": 0.21, "share_of_its_oxygens_on_Hf": 0.71}, "Ge": {"effective_coordination_number": 4.28, "oxygen_bond_angstrom": 1.79, "share_of_its_oxygens_on_Si": 0.32, "share_of_its_oxygens_on_Hf": 0.5}}, "Si_O_Si_bridges": 41, "oxygens_on_one_Si": 14, "O_O_bonds": 0}, "structure_from_the_learned_potentials": {"cell_angstrom": [10.5, 10.5, 29.0], "elements": "O O O O O Si Si Si Si O Si Si O O O O O O O O Si Si O O Si Si O O O O Si O O Si Si O O Si O O Si Si Si Si O Si O O O O O O Si Si O O O Si O O O O O Si O O O O O Si O O Hf O Hf Hf Hf Hf O O O O O O O O O O O Hf O O O O O O O O O O O O O O Hf Hf Hf O O O O O Hf Hf Hf O O O O O Hf Hf Hf Hf Hf Hf O Hf O Hf Hf O O O O O Hf Hf O O Hf O O O O Ge O O O O O Ge Ge O O O O O Ge O O O Ge O Dy Ge Dy", "tags": "01101001111001001110010101100011110000111111101110000111000000000011100122111121112121122122212112121221121221212121121212212222112211112122211211111111111111111111111", "positions_angstrom": [[1.5, 6.109, 8.576], [9.446, 1.781, 12.026], [0.07, 9.815, 11.701], [9.453, 1.032, 5.249], [10.443, 7.546, 12.98], [4.208, 8.184, 6.254], [9.647, 2.476, 6.044], [9.684, 7.602, 14.411], [0.6, 8.273, 11.678], [3.553, 9.342, 10.206], [8.032, 4.882, 9.454], [3.072, 6.487, 8.442], [7.533, 4.379, 7.945], [9.415, 4.419, 12.786], [8.498, 3.562, 5.63], [2.8, 2.696, 7.568], [2.255, 1.582, 9.872], [0.67, 3.359, 11.009], [5.044, 7.693, 11.573], [9.347, 2.106, 7.607], [7.524, 4.675, 6.359], [9.644, 3.344, 11.584], [7.769, 8.031, 7.688], [5.5, 5.258, 12.21], [6.704, 9.218, 7.718], [0.056, 6.716, 8.913], [5.952, 3.954, 14.556], [3.265, 4.152, 5.484], [8.193, 6.123, 5.974], [9.105, 8.671, 5.448], [2.022, 2.445, 11.256], [6.483, 1.85, 12.835], [9.265, 0.518, 9.729], [6.508, 0.336, 12.263], [9.963, 10.041, 5.76], [0.976, 9.902, 5.241], [5.645, 8.907, 6.532], [2.952, 1.328, 8.433], [5.502, 0.397, 11.032], [1.956, 1.498, 12.566], [5.711, 6.599, 18.972], [3.551, 7.914, 10.957], [9.368, 0.336, 11.327], [6.197, 6.492, 11.49], [9.438, 5.644, 9.287], [2.338, 2.895, 6.011], [7.942, 10.228, 11.831], [3.526, 6.645, 9.965], [7.329, 7.228, 12.421], [3.351, 7.867, 7.607], [0.69, 3.065, 5.879], [9.98, 10.101, 7.382], [4.397, 5.188, 6.122], [4.871, 10.155, 9.771], [5.931, 9.123, 9.132], [6.006, 7.411, 14.92], [5.934, 4.643, 5.919], [2.359, 10.478, 5.856], [3.961, 5.355, 7.69], [3.424, 9.337, 5.434], [2.252, 0.192, 7.488], [2.692, 1.472, 5.261], [4.458, 0.77, 8.696], [8.807, 7.499, 6.581], [10.143, 7.243, 7.444], [4.354, 6.725, 5.507], [0.176, 7.708, 10.203], [8.458, 3.668, 10.463], [6.924, 5.909, 10.136], [9.003, 0.622, 8.164], [7.481, 0.161, 7.734], [2.208, 7.999, 11.867], [4.024, 4.941, 23.33], [5.174, 3.19, 23.755], [8.543, 8.51, 19.64], [4.298, 4.039, 13.09], [10.38, 6.779, 17.425], [0.684, 2.966, 17.966], [10.424, 3.2, 23.759], [1.76, 10.162, 20.203], [9.062, 8.371, 17.739], [4.169, 6.819, 19.396], [2.732, 3.198, 23.706], [3.11, 4.877, 14.345], [5.495, 4.942, 21.941], [9.454, 6.668, 19.756], [1.763, 6.64, 20.202], [5.494, 8.443, 21.939], [10.421, 10.199, 23.754], [5.431, 3.298, 18.655], [7.979, 10.197, 23.704], [8.021, 8.447, 21.747], [5.495, 1.445, 21.936], [6.903, 2.948, 20.089], [2.73, 10.195, 23.702], [9.481, 10.296, 19.632], [3.485, 7.082, 16.307], [2.774, 1.45, 21.747], [1.298, 0.305, 15.439], [2.772, 8.449, 21.742], [1.576, 3.181, 19.873], [5.172, 10.194, 23.752], [5.169, 6.692, 23.754], [3.96, 4.587, 17.835], [8.41, 4.955, 19.513], [1.36, 10.2, 22.229], [2.957, 1.29, 19.63], [8.023, 4.946, 21.749], [10.42, 6.696, 23.755], [6.324, 5.129, 19.245], [7.978, 6.7, 23.705], [6.754, 7.42, 19.878], [6.613, 3.194, 22.229], [8.355, 1.422, 19.626], [1.363, 3.2, 22.231], [6.869, 3.51, 17.174], [1.544, 1.203, 18.201], [8.024, 1.449, 21.748], [9.572, 1.711, 17.218], [7.982, 3.197, 23.706], [2.586, 5.098, 16.217], [4.022, 8.443, 23.327], [9.272, 8.446, 23.332], [2.789, 4.933, 19.592], [6.609, 6.693, 22.23], [9.276, 4.946, 23.333], [2.728, 6.698, 23.698], [4.028, 1.443, 23.33], [1.308, 5.131, 18.095], [1.996, 1.841, 14.553], [6.611, 10.195, 22.229], [0.244, 8.449, 21.942], [9.432, 3.232, 19.31], [4.015, 3.223, 20.055], [0.57, 5.381, 15.728], [4.115, 9.868, 19.359], [9.276, 1.449, 23.334], [2.62, 8.406, 19.617], [0.246, 1.452, 21.943], [2.773, 4.944, 21.745], [1.358, 6.698, 22.226], [6.803, 10.188, 19.93], [7.195, 1.082, 17.993], [0.244, 4.948, 21.94], [5.464, 9.428, 17.008], [5.942, 2.2, 14.471], [8.944, 6.139, 14.677], [8.665, 3.638, 15.463], [7.056, 1.287, 15.436], [0.082, 7.978, 15.712], [1.29, 8.258, 18.108], [5.645, 10.452, 18.49], [8.001, 2.266, 16.562], [8.48, 8.716, 14.409], [8.761, 5.499, 17.591], [6.018, 6.776, 17.377], [4.169, 2.128, 14.292], [4.634, 1.452, 18.275], [6.933, 8.345, 13.703], [0.545, 3.074, 14.281], [2.048, 3.125, 16.437], [6.0, 9.788, 13.423], [5.017, 7.852, 16.35], [3.272, 3.45, 11.53], [7.21, 5.333, 15.846], [9.98, 4.431, 14.5], [0.252, 10.022, 17.101]]}, "structure_after_r2SCAN": {"cell_angstrom": [10.5, 10.5, 29.0], "elements": "O O O O O Si Si Si Si O Si Si O O O O O O O O Si Si O O Si Si O O O O Si O O Si Si O O Si O O Si Si Si Si O Si O O O O O O Si Si O O O Si O O O O O Si O O O O O Si O O Hf O Hf Hf Hf Hf O O O O O O O O O O O Hf O O O O O O O O O O O O O O Hf Hf Hf O O O O O Hf Hf Hf O O O O O Hf Hf Hf Hf Hf Hf O Hf O Hf Hf O O O O O Hf Hf O O Hf O O O O Ge O O O O O Ge Ge O O O O O Ge O O O Ge O Dy Ge Dy", "tags": "01101001111001001110010101100011110000111111101110000111000000000011100122111121112121122122212112121221121221212121121212212222112211112122211211111111111111111111111", "positions_angstrom": [[1.5, 6.109, 8.576], [9.402, 1.704, 12.031], [0.053, 9.756, 11.718], [9.453, 1.032, 5.249], [10.451, 7.44, 12.929], [4.208, 8.184, 6.254], [9.647, 2.476, 6.044], [9.734, 7.456, 14.374], [0.608, 8.224, 11.664], [3.546, 9.277, 10.178], [8.048, 4.849, 9.447], [3.072, 6.487, 8.442], [7.533, 4.379, 7.945], [9.462, 4.323, 12.76], [8.498, 3.562, 5.63], [2.8, 2.696, 7.568], [2.229, 1.502, 9.852], [0.686, 3.238, 11.022], [5.041, 7.613, 11.594], [9.347, 2.106, 7.607], [7.524, 4.675, 6.359], [9.649, 3.248, 11.553], [7.769, 8.031, 7.688], [5.541, 5.167, 12.207], [6.704, 9.218, 7.718], [0.053, 6.703, 8.905], [6.033, 3.749, 14.541], [3.265, 4.152, 5.484], [8.193, 6.123, 5.974], [9.105, 8.671, 5.448], [2.038, 2.327, 11.25], [6.482, 1.733, 12.789], [9.284, 0.5, 9.725], [6.502, 0.208, 12.232], [9.963, 10.041, 5.76], [0.976, 9.902, 5.241], [5.645, 8.907, 6.532], [2.952, 1.328, 8.433], [5.452, 0.304, 11.048], [2.018, 1.309, 12.503], [5.856, 6.255, 18.883], [3.557, 7.867, 10.963], [9.355, 0.266, 11.315], [6.202, 6.419, 11.478], [9.448, 5.621, 9.293], [2.338, 2.895, 6.011], [7.931, 10.121, 11.77], [3.53, 6.606, 9.966], [7.361, 7.148, 12.374], [3.351, 7.867, 7.607], [0.69, 3.065, 5.879], [9.98, 10.101, 7.382], [4.397, 5.188, 6.122], [4.845, 10.117, 9.745], [5.928, 9.101, 9.126], [6.061, 7.193, 14.836], [5.934, 4.643, 5.919], [2.359, 10.478, 5.856], [3.961, 5.355, 7.69], [3.424, 9.337, 5.434], [2.252, 0.192, 7.488], [2.692, 1.472, 5.261], [4.458, 0.77, 8.696], [8.807, 7.499, 6.581], [10.143, 7.243, 7.444], [4.354, 6.725, 5.507], [0.181, 7.699, 10.186], [8.48, 3.614, 10.436], [6.917, 5.849, 10.12], [9.003, 0.622, 8.164], [7.481, 0.161, 7.734], [2.216, 7.969, 11.874], [4.19, 4.593, 23.214], [5.34, 2.842, 23.639], [8.689, 8.182, 19.534], [4.409, 3.852, 13.027], [10.485, 6.494, 17.308], [0.802, 2.666, 17.892], [10.59, 2.852, 23.643], [1.904, 9.818, 20.086], [9.116, 8.034, 17.623], [4.322, 6.476, 19.317], [2.898, 2.85, 23.59], [3.218, 4.672, 14.277], [5.66, 4.594, 21.825], [9.612, 6.349, 19.641], [1.92, 6.302, 20.091], [5.659, 8.095, 21.822], [10.586, 9.851, 23.638], [5.562, 2.94, 18.542], [8.144, 9.849, 23.588], [8.186, 8.099, 21.631], [5.661, 1.097, 21.82], [7.04, 2.61, 19.983], [2.895, 9.847, 23.585], [9.618, 9.98, 19.453], [3.581, 6.802, 16.318], [2.939, 1.102, 21.63], [1.302, 0.088, 15.35], [2.937, 8.101, 21.626], [1.727, 2.842, 19.775], [5.337, 9.846, 23.635], [5.334, 6.344, 23.638], [4.095, 4.248, 17.73], [8.536, 4.642, 19.407], [1.525, 9.852, 22.112], [3.074, 0.95, 19.507], [8.188, 4.598, 21.633], [10.586, 6.348, 23.639], [6.444, 4.776, 19.126], [8.143, 6.352, 23.588], [6.929, 7.024, 19.804], [6.778, 2.846, 22.113], [8.483, 1.107, 19.482], [1.528, 2.852, 22.114], [7.01, 3.239, 17.081], [1.651, 0.892, 18.1], [8.19, 1.101, 21.632], [9.648, 1.433, 17.158], [8.147, 2.849, 23.59], [2.704, 4.819, 16.148], [4.188, 8.095, 23.211], [9.438, 8.099, 23.216], [2.938, 4.6, 19.482], [6.774, 6.346, 22.114], [9.441, 4.598, 23.217], [2.894, 6.351, 23.581], [4.193, 1.095, 23.214], [1.435, 4.8, 18.01], [2.062, 1.607, 14.495], [6.776, 9.847, 22.113], [0.409, 8.101, 21.826], [9.571, 2.929, 19.24], [4.168, 2.889, 19.954], [0.702, 5.173, 15.649], [4.259, 9.526, 19.244], [9.442, 1.101, 23.217], [2.759, 8.064, 19.496], [0.411, 1.104, 21.827], [2.939, 4.596, 21.628], [1.523, 6.35, 22.11], [6.949, 9.83, 19.816], [7.258, 0.787, 17.904], [0.409, 4.6, 21.824], [5.604, 9.151, 16.888], [5.99, 1.996, 14.453], [9.045, 5.979, 14.68], [8.804, 3.413, 15.372], [7.172, 1.064, 15.322], [0.188, 7.791, 15.641], [1.373, 7.947, 18.032], [5.777, 10.142, 18.376], [8.141, 2.038, 16.422], [8.519, 8.562, 14.422], [8.889, 5.183, 17.498], [6.146, 6.498, 17.296], [4.226, 1.918, 14.291], [4.717, 1.116, 18.146], [6.976, 8.222, 13.69], [0.67, 2.91, 14.158], [2.134, 2.845, 16.338], [6.04, 9.669, 13.421], [5.11, 7.577, 16.291], [3.306, 3.31, 11.518], [7.324, 5.104, 15.771], [10.107, 4.251, 14.428], [0.327, 9.728, 17.026]]}, "notes_on_the_results": {"known_limit": "Where our DFT code holds a lanthanide's 4f shell in the core, it uses pslibrary's PAW files with an added f projector. That projector was set by agreement with VASP, so a repeat in VASP isn't wholly independent. "}, "run_times": ["melt and quench of 2 cells with the learned potential PET-MAD, 64 runs (167 atoms): 2,056 to 4,812 s each on 4 vCPUs (AMD EPYC, Intel Xeon).", "r²SCAN relaxation in our DFT code, 127 runs (167 atoms): 103 to 2,742 s each on 16 vCPUs (AMD EPYC, Intel Xeon).", "HSE06 single point in our DFT code, 4 runs (167 atoms): 572 to 2,752 s each on 16 vCPUs (AMD EPYC, Intel Xeon)."]}